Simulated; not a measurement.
{"formula": "Ti2AgAu", "space_group": "P4mm", "property": "Bader charges", "method": {"name": "r²SCAN, with Bader's analysis of the density", "program": "our DFT code", "known_error": "In our tests on over 100 crystals, our DFT code's and VASP's mean charges of an element differed by 0.01 e in the median, and by about 0.3 e at most, in perchlorates, where our DFT code's match a calculation with all the electrons."}, "notes": ["Sites are numbered by element in the order of the structure's list, and are given only where an element's atoms differ by 0.05 e or more.", "A Bader charge is not an oxidation state: in a salt it's usually smaller, and in an alloy it also counts how the atoms share the space.", "Our own script averages the atoms' charges, and gives any maximum of the density on a bond between two like atoms of a non-metal or metalloid to those atoms.", "Electrons between the atoms, as in an electride, count as an atom's unless the density has a maximum there.", "The values leave out spin–orbit coupling."], "structure": {"cell": {"a": 3.292, "c": 6.207}, "sites": [["Ti", "1a", 0, 0, 0], ["Ti", "1b", 0.5, 0.5, 0.2633], ["Ag", "1a", 0, 0, 0.504], ["Au", "1b", 0.5, 0.5, 0.7711]], "relaxed_in": "r²SCAN", "starting_structure": "a calculated one from the Open Quantum Materials Database"}, "values": {"mean_charges_e": {"Ti": 0.88, "Ag": -0.64, "Au": -1.12}, "charges_of_unlike_sites_e": {"Ti1": 0.97, "Ti2": 0.79}, "mean_basin_volumes_Å3": {"Ti": 13.1, "Ag": 19.1, "Au": 21.9}}, "ground_state": {"method": "r²SCAN", "program": "our DFT code", "energy_above_hull_meV_per_atom": 54, "magnetic_order": "none"}, "run_times": {"this_property": ["Our DFT code, r²SCAN single point with Bader charges (4 atoms, 3,150 k-points): 53 s on 4 vCPUs (Intel Xeon)."]}}